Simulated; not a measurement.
{"property": "local vibrational modes of a defect", "host": "bulk hexagonal BN", "formula": "BN", "defect": "C on a site of B paired with O on a site of N", "symbol": "C_B–O_N", "charge": "0", "space_group_of_the_host": "P6_3/mmc", "series": ["Local modes of C on a site of B paired with another defect, in bulk hexagonal BN", "Local modes of C_B–O_N in bulk hexagonal BN, by charge", "Local modes of C_B–O_N(0) across hosts"], "method": "Every value is calculated by DFT, and not measured, in the plane-wave PAW program VASP 6.6.1, and is in the meta-GGA r²SCAN unless it's under another method's name. The cell has 96 sites, on the measured lattice (Wyckoff, Crystal Structures, volume 1, 1963), with one mean-value k-point, a cutoff of 500 eV and the PAW files B_GW, C_GW_new, N_GW_new and O_GW_new. Each run began with a rough one in PBEsol. The form and spin that it starts from were the lowest at this charge in HSE06, in a search of many sites, shapes and spins in our DFT code, on an earlier build, in which this charge is stable for some Fermi levels. That leaves out states whose carrier spreads into the host's bands. Such a search misses a lower form in about 4% of cases. r²SCAN relaxed that start, and moved each light atom (O#1 and C#2) by ±0.02 Å along three axes. The other force constants began as the perfect supercell's in r²SCAN, with guessed springs for new bonds. Those that a local mode needs were then calculated, by further moves along it, until at least 95% of it lay along calculated moves. That analysis is by our own code. To compare methods, the screened hybrid HSE06 and the GGAs PBEsol and RPBE were each set to relax the defect in that cell, and to move one light atom there along its stiffest axis. All keep that one lattice. Each method's own would change its values. There is no dispersion term, spin–orbit coupling, temperature or zero-point expansion of the lattice.", "lab_check": "For modes of heavier atoms, r²SCAN passed a check against 45 measured lines in semiconductors, with none in an oxide. It found no mode for one. Its harmonic values of the rest were 2.0% off on average and 9% at worst, and its changes between defects in one host were 8% off, with the right sign in 269 of the 270 that were over 3%. HSE06 was about 2% off, and PBEsol and RPBE 3 to 4% too low. Over both H and heavier atoms, 45 isotope shifts were 4.6% off. Most of the measured lines were read in abstracts, reviews and tables, and no mode in a gap of the host's bands was among them.", "known_error": "In 95 defects in oxides, nitrides and other crystals with wide gaps, a cell of about twice this size changed local modes by 0.5% on average and 2.6% at most, but for one that relaxed otherwise. A 2×2×2 k-mesh changed those of about 120 defects by 0.2% on average and 3% at most. Harder PAW files at 950 eV changed 115 defects' modes by 0.5% on average and 7% at most. Moving every atom changed three defects' by at most 0.2%. A mode near a band's edge can count as local in one cell and not in another, and one can be missed if it's weakly localised, above all in a gap, or if it lies mostly on a displaced neighbour. Under 1,000 cm⁻¹ HSE06's values, which come from its forces, are now and then rough. ", "definitions": "A local mode here lies outside the perfect crystal's phonon bands (over 1% above their top, or in a gap and 2.5% clear of them), and has at least 30% of its kinetic energy on the light atoms and their neighbours. The defect's other atoms may have modes of their own, which are given apart, and only where they were calculated and lie over 2% above the bands. The point group is that of the atoms within about 3 Å of the defect, to 0.05 Å. Modes that it makes degenerate are given as one, at their mean, since the cell's shape and its k-points can split them, and can lower the point group too. Wavenumbers are harmonic unless they're called anharmonic, and are for each element's commonest isotope. Whether a mode shows in infrared absorption or Raman scattering isn't calculated. A light atom's force constants and own wavenumbers are with every other atom held, along its three principal axes, and aren't lines of a spectrum. Its quartiles are those of the wavenumbers among which its kinetic energy along that axis is shared once all atoms move. Inside the host's bands these are rough, since they rest mostly on the perfect crystal's force constants, and are no sharp lines. A small v is a vacancy.", "structure_in_r²SCAN": {"shape": "One O lies 0.73 Å from a 3-fold site of N, with 2 B at 1.39 Å. One C lies 0.61 Å from a 3-fold site of B, with 2 N at 1.41 Å. Those two atoms are 2.21 Å apart.", "point_group": "Cs", "atoms_Å": {"O#1": "0.000 0.000 0.000", "C#2": "1.579 0.891 1.272", "B#3": "0.151 -1.319 0.414", "B#4": "-1.073 0.782 0.417", "N#5": "2.728 0.193 0.862", "N#6": "1.540 2.236 0.863"}, "largest_force_left_eV/Å": 0.01}, "electrons_in_r²SCAN": {"net_spin_μB": 0, "least_gap_within_one_spin_at_the_k_point_eV": 2.53, "energies_of_other_net_spins_above_it_unrelaxed_eV": {"2 μB": 1.38}}, "top_of_the_host's_phonon_bands_in_r²SCAN": "1541 cm⁻¹, from the force constants of a perfect cell of 168 sites. Those lack the long-range field of the longest longitudinal optical waves, which may lie higher, or in a gap. Without that field a gap among the optical bands can also close, and a mode in it then isn't listed.", "local_modes": "In r²SCAN none was found about O#1 and C#2, whose motion is shared among the host's own modes, or only weakly localised.", "light_atoms_in_r²SCAN": [{"atom": "O#1", "neighbours_Å": {"B#3": 1.391, "B#4": 1.392}, "angle_between_them_°": 122, "principal_axes": [{"axis": "-0.50 0.87 0.00", "force_constant_eV/Å²": 46.9, "own_wavenumber_cm⁻¹": 893, "quartiles_cm⁻¹": [480, 870, 1160]}, {"axis": "0.79 0.45 -0.42", "force_constant_eV/Å²": 24.7, "own_wavenumber_cm⁻¹": 648, "quartiles_cm⁻¹": [390, 540, 760]}, {"axis": "0.36 0.21 0.91", "force_constant_eV/Å²": 7.76, "own_wavenumber_cm⁻¹": 363, "quartiles_cm⁻¹": [170, 220, 330]}]}, {"atom": "C#2", "neighbours_Å": {"N#6": 1.405, "N#5": 1.406}, "angle_between_them_°": 114, "principal_axes": [{"axis": "0.47 -0.88 0.02", "force_constant_eV/Å²": 35.3, "own_wavenumber_cm⁻¹": 894, "quartiles_cm⁻¹": [480, 970, 1130]}, {"axis": "0.80 0.42 -0.44", "force_constant_eV/Å²": 32.1, "own_wavenumber_cm⁻¹": 852, "quartiles_cm⁻¹": [540, 830, 1070]}, {"axis": "0.38 0.22 0.90", "force_constant_eV/Å²": 14.6, "own_wavenumber_cm⁻¹": 575, "quartiles_cm⁻¹": [540, 610, 650]}]}], "own_wavenumber_of_C#2_along_its_stiffest_axis": {"by_method_cm⁻¹": {"r²SCAN": 894, "HSE06": 926, "PBEsol": 907, "RPBE": 884}, "methods'_range_as_%_of_their_mean": 4.6}, "bonds_by_method_Å": {"mean from O#1 to B#3 and B#4": {"r²SCAN": 1.391, "HSE06": 1.386, "PBEsol": 1.396, "RPBE": 1.401}, "mean from C#2 to N#6 and N#5": {"r²SCAN": 1.406, "HSE06": 1.4, "PBEsol": 1.404, "RPBE": 1.411}}, "host_crystal": {"primitive_cell_Å": ["2.5040 0.0000 0.0000", "-1.2520 2.1685 0.0000", "0.0000 0.0000 6.6610"], "supercell_matrices": {"96 sites": [[3, 0, 1], [-3, 0, 1], [-2, -4, -1]]}}, "run_times": ["r²SCAN relaxation, force constants and local modes, in VASP, in the small cell (96 atoms): 749 s on 16 vCPUs (AMD EPYC).", "HSE06 relaxation and displacements, in VASP, in the small cell (96 atoms): 1,061 s on 16 vCPUs (AMD EPYC).", "PBEsol relaxation and displacements, in VASP, in the small cell (96 atoms): 327 s on 16 vCPUs (Intel Xeon).", "RPBE relaxation and displacements, in VASP, in the small cell (96 atoms): 442 s on 16 vCPUs (AMD EPYC).", "r²SCAN single point at another spin, in VASP, in the small cell (96 atoms): 214 s on 16 vCPUs (AMD EPYC)."]}